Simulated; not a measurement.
{"material": "V₃Si on CdZnTe₂(001)", "family": "semiconductors under one contact", "design": {"semiconductor": "CdZnTe2", "face": "(001)", "contact": "V3Si"}, "name": "V₃Si on CdZnTe₂(001)", "semiconductor": "CdZnTe2", "semiconductor_face": "(001)", "contact": "V3Si", "contact_structure": "A15", "contact_space_group": "Pm-3n", "spin": "none, so any magnetic order is left out", "terminating_element": null, "segregated_element": null, "method": "Periodic cells of alternating semiconductor and contact, each with two interfaces and its own orientation of the contact, which takes the strain. The learned potential PET-MAD chose each cell's endings and arrangement. Our DFT code then relaxed all but the semiconductor's middle in r²SCAN (PAW, 480 eV). A barrier joins r²SCAN's Fermi level to the bulk's HSE06 band edges through the electrostatic potential in that middle, with spin–orbit coupling in the valence edge. It and the interface energy are means of the cell's two interfaces. The interface energy is against the bulk semiconductor and the strained contact, whose strain energy is the learned potential's, at the chemical potentials given, which are in the middle of any range that is left free, and against the pure element for any added atoms. That with no reservoir has each cell at the potentials that favour it least, of those that the two crystals allow with the difference between the two mixed elements held as given. A relaxation has settled once its forces are under 0.12 eV/Å and the next step promises under 0.03 eV, or once they are under 0.35 eV/Å and two steps have gained under 0.03 eV.", "check_against_measurements": {"summary": "The calculated electron barriers were compared with 84 published values, for cleanly laid metals and a few silicides on 16 semiconductors, and their difference between two semiconductors under one contact was 0.42 eV off (root mean square), or 0.38 eV without two partly finished cases. Diamond, SiC, GaN and ZnO were then set aside, as their barriers had been 0.6 to 1.2 eV off in separate checks of changing the contact, and on the other eleven it was 0.30 eV off, against 0.58 eV for predicting none, with barriers that were 0.16 eV too low on average, and nearly 0.4 eV on ZnS, ZnTe and CdTe. The difference between two contacts on one III–V crystal was worse than predicting none, and so was that between two nitrides or other such compounds on Si or Ge. On Ge, counting a later comparison, six of the seven contacts that were calculated under 0.35 eV measure 0.49 to 0.60. The ordered alloys, InAs, GaSb, AlSb, AlP, BP, BAs, BeTe, CdSe, the polar faces of CdS, compound contacts on any of these but Si and Ge, hole barriers, interface energies and the effect of changing the face are unchecked.", "properties": {"electron barrier": {"bar": "missed, with an error in a change of 0.42 eV, against a bar of 0.40 and 1.50 for predicting no change, once two partly finished cases are counted", "least_change_taken_as_resolved": "0.45 eV"}}, "failed": {"a barrier's change between two contacts on one III–V crystal": "an error in a change of 0.22 eV, against a bar of 0.40 and 0.17 for predicting no change", "a barrier's change between two nitrides or other such compounds on Si or Ge": "an error in a change of 0.36 eV, against a bar of 0.40 and 0.26 for predicting no change"}}, "notes": ["with one cell, the barrier is that of the arrangement found, and another search could give a different one", "every interface is clean and at 0 K; the search lets the outer 3 to 4 Å of each crystal mix, which for a reactive metal can take up most or all of the contact, as that may be only 11 Å thick", "the search is short and can miss the lowest arrangement, and the barriers have no image lowering or band bending", "the k-mesh is shifted to leave out the zone's centre, so states at a band's very edge aren't sampled; a negative barrier means that the Fermi level lies in the band, and its size is rough", "VASP supplied the band edges' small steps from the k-mesh to the true extrema, and the spin–orbit shift", "the two mixed elements' chemical potentials differ as the energies of formation of CdTe and ZnTe do, or as nearly as the contact allows", "CdZnTe₂ is an ordered crystal, which stands for the alloy with equal parts", "a parent compound's calculated gap is 0.2 to 0.4 eV too narrow, so this crystal's is probably narrower than the real alloy's"], "caution": "Some of these results are doubtful; see the notes after them.", "electron_barrier_eV": 0.71, "hole_barrier_eV": 0.76, "hse06_band_gap_eV": 1.48, "interface_energy_J_per_m2": 1.22, "interface_energy_with_no_reservoir_J_per_m2": 1.69, "values_are": "means over the cells", "cells_without_a_result": 0, "barrier_standard_error_eV": 0.56, "barrier_standard_error_is": "from the difference between a cell's two interfaces", "chemical_potentials_against_the_elements_eV": {"Cd": -0.56, "Zn": -0.56, "Te": -0.56, "V": -0.34, "Si": -1.01}, "cells": [{"contact_face": "(100)", "contact_strains_percent": [-4.5, -4.5], "area_angstrom2": 39.9, "formula": "Cd8Si12Te18V38Zn7", "electron_barrier_eV": 0.71, "hole_barrier_eV": 0.76, "interface_energy_J_per_m2": 1.22, "rough_electron_barriers_at_the_semiconductors_upper_and_lower_faces_from_the_field_in_its_middle_eV": [1.27, 0.15], "k_mesh": [4, 4, 1], "largest_force_eV_per_angstrom": 0.047, "relaxation_settled": true, "thickest_mixed_layer_angstrom": 0.0, "contact_atoms": 50, "contact_atoms_over_3.6_angstrom_from_the_semiconductors": 38, "structure_from_the_learned_potential": {"lattice_angstrom": [[4.468, 4.468, 0.0], [-4.468, 4.468, 0.0], [-2.218, -2.25, 42.89]], "species": ["V", "V", "V", "V", "Si", "Si", "V", "V", "V", "V", "Te", "Te", "Cd", "Cd", "Te", "Te", "Zn", "Zn", "Te", "Te", "Cd", "Cd", "Te", "Te", "Zn", "Zn", "Te", "Te", "Cd", "Cd", "Te", "Te", "Zn", "Zn", "Te", "Te", "Cd", "Cd", "Te", "Te", "Zn", "Te", "Te", "V", "V", "V", "V", "V", "V", "Si", "Si", "V", "V", "V", "V", "V", "V", "Si", "Si", "V", "V", "V", "V", "V", "V", "Si", "Si", "V", "V", "V", "V", "V", "V", "Si", "Si", "V", "V", "V", "V", "V", "V", "Si", "Si"], "cartesian_positions_angstrom": [[4.456, 4.481, -16.692], [-0.012, 4.481, -16.692], [2.222, 3.422, -15.567], [-2.246, 3.423, -15.566], [-0.012, 6.715, -15.559], [-0.012, 2.248, -15.559], [-2.246, 5.54, -15.554], [2.222, 5.539, -15.553], [4.458, 4.481, -14.365], [-0.01, 4.48, -14.365], [-2.244, 4.468, -12.821], [2.223, 4.468, -12.822], [-2.23, 6.701, -10.998], [2.238, 6.701, -10.997], [0.002, 6.704, -9.3], [0.003, 2.237, -9.3], [0.002, 0.003, -7.809], [0.002, 4.47, -7.809], [2.234, 4.468, -6.376], [-2.234, 4.468, -6.376], [2.234, 2.234, -4.653], [2.234, 6.702, -4.653], [0.0, 6.702, -2.929], [0.0, 2.234, -2.929], [0.0, 0.0, -1.464], [0.0, 4.468, -1.464], [2.234, 4.468, 0.0], [-2.234, 4.468, 0.0], [2.234, 2.234, 1.724], [2.234, 6.702, 1.724], [0.0, 6.702, 3.447], [0.0, 2.234, 3.447], [0.0, 0.0, 4.912], [0.0, 4.468, 4.912], [2.234, 4.468, 6.376], [-2.234, 4.468, 6.376], [2.244, 2.234, 8.125], [2.242, 6.701, 8.128], [0.009, 2.024, 9.866], [0.006, 6.905, 9.867], [0.007, 4.464, 10.39], [-2.157, 4.462, 12.698], [2.174, 4.462, 12.698], [2.238, 6.698, 14.097], [2.238, 2.229, 14.096], [3.299, 4.465, 15.291], [-3.29, 4.464, 15.289], [-1.163, 4.464, 15.31], [1.173, 4.464, 15.308], [0.004, 2.23, 15.322], [0.004, 6.701, 15.323], [2.238, 6.698, 16.443], [2.238, 2.23, 16.443], [0.004, 3.32, 17.705], [0.004, 7.79, 17.698], [0.003, 1.141, 17.701], [0.003, 5.61, 17.707], [2.238, 4.465, 17.702], [-2.231, 4.465, 17.701], [2.239, 6.699, 18.892], [2.239, 2.231, 18.892], [3.323, 4.467, 20.114], [-1.145, 4.467, 20.115], [-3.313, 4.465, 20.114], [1.154, 4.465, 20.115], [0.004, 2.232, 20.11], [0.004, 6.701, 20.11], [2.238, 6.698, 21.32], [-2.229, 6.699, 21.321], [0.003, 3.318, 22.518], [0.003, 7.786, 22.518], [0.002, 1.146, 22.52], [0.002, 5.614, 22.52], [2.236, 4.466, 22.529], [-2.232, 4.466, 22.529], [2.238, 6.699, 23.743], [2.238, 2.231, 23.743], [3.325, 4.467, 24.936], [-1.142, 4.467, 24.936], [-3.316, 4.466, 24.938], [1.151, 4.466, 24.938], [0.004, 2.233, 24.93], [0.004, 6.701, 24.93]]}, "structure_relaxed_in_r2scan": {"lattice_angstrom": [[4.468, 4.468, 0.0], [-4.468, 4.468, 0.0], [-2.226, -2.248, 42.988]], "species": ["V", "V", "V", "V", "Si", "Si", "V", "V", "V", "V", "Te", "Te", "Cd", "Cd", "Te", "Te", "Zn", "Zn", "Te", "Te", "Cd", "Cd", "Te", "Te", "Zn", "Zn", "Te", "Te", "Cd", "Cd", "Te", "Te", "Zn", "Zn", "Te", "Te", "Cd", "Cd", "Te", "Te", "Zn", "Te", "Te", "V", "V", "V", "V", "V", "V", "Si", "Si", "V", "V", "V", "V", "V", "V", "Si", "Si", "V", "V", "V", "V", "V", "V", "Si", "Si", "V", "V", "V", "V", "V", "V", "Si", "Si", "V", "V", "V", "V", "V", "V", "Si", "Si"], "cartesian_positions_angstrom": [[4.461, 4.48, -16.757], [-0.007, 4.48, -16.757], [2.228, 3.453, -15.592], [-2.24, 3.453, -15.592], [-0.006, 6.713, -15.594], [-0.006, 2.246, -15.594], [-2.24, 5.505, -15.589], [2.228, 5.505, -15.588], [4.461, 4.479, -14.398], [-0.007, 4.479, -14.398], [-2.24, 4.479, -12.793], [2.227, 4.479, -12.793], [-2.236, 6.712, -10.998], [2.232, 6.712, -10.998], [-0.003, 6.707, -9.285], [-0.002, 2.239, -9.285], [-0.0, 0.005, -7.817], [-0.0, 4.473, -7.817], [2.234, 4.468, -6.376], [-2.234, 4.468, -6.376], [2.234, 2.234, -4.653], [2.234, 6.702, -4.653], [0.0, 6.702, -2.929], [0.0, 2.234, -2.929], [0.0, 0.0, -1.464], [0.0, 4.468, -1.464], [2.234, 4.468, 0.0], [-2.234, 4.468, 0.0], [2.234, 2.234, 1.724], [2.234, 6.702, 1.724], [0.0, 6.702, 3.447], [0.0, 2.234, 3.447], [0.0, 0.0, 4.912], [0.0, 4.468, 4.912], [2.234, 4.468, 6.376], [-2.234, 4.468, 6.376], [2.24, 2.237, 8.115], [2.238, 6.703, 8.115], [0.005, 2.046, 9.856], [0.005, 6.912, 9.857], [-0.004, 4.478, 10.368], [-2.19, 4.465, 12.707], [2.241, 4.465, 12.708], [2.238, 6.699, 14.015], [2.239, 2.232, 14.015], [3.326, 4.464, 15.309], [-3.327, 4.464, 15.266], [-1.136, 4.464, 15.328], [1.133, 4.464, 15.286], [0.0, 2.229, 15.286], [0.0, 6.7, 15.286], [2.23, 6.699, 16.444], [2.23, 2.231, 16.444], [-0.005, 3.301, 17.667], [-0.005, 7.773, 17.668], [-0.005, 1.157, 17.668], [-0.005, 5.629, 17.668], [2.228, 4.465, 17.691], [-2.238, 4.465, 17.693], [2.231, 6.698, 18.88], [2.231, 2.232, 18.88], [3.299, 4.466, 20.112], [-1.17, 4.465, 20.115], [-3.302, 4.466, 20.116], [1.166, 4.466, 20.118], [-0.002, 2.232, 20.113], [-0.002, 6.699, 20.113], [2.232, 6.7, 21.328], [-2.236, 6.7, 21.328], [-0.001, 3.294, 22.549], [-0.001, 7.761, 22.549], [-0.001, 1.17, 22.55], [-0.001, 5.638, 22.55], [2.234, 4.466, 22.55], [-2.235, 4.466, 22.55], [2.234, 6.7, 23.783], [2.234, 2.232, 23.783], [3.315, 4.466, 24.985], [-1.152, 4.466, 24.985], [-3.315, 4.466, 24.99], [1.153, 4.466, 24.991], [0.0, 2.232, 24.976], [0.0, 6.7, 24.976]]}}], "notes_on_the_results": {"notes": ["in cell 1 the two interfaces together are rich in the semiconductor's anions, as the search could choose among a face's endings and add atoms; a real contact with fewer to draw on could have another barrier", "at electron barriers under 0.16 eV the Fermi level is inside r²SCAN's own conduction band, whose electrons may hold the barrier up", "the search could add or remove atoms at the chemical potentials given, as if from a reservoir, and the interface energy includes what that gained; had the two crystals been their only source, with pure elements left over or the alloy's proportions shifted, the same cells would give 1.69 J/m², or less if those elements reacted in turn", "along (001) this ordered alloy is a stack of pure planes, and the search tried only three of each face's four endings, so which parent compound's layer meets the contact, and a surplus of up to a plane, may come from that limit or from only a slight preference"]}, "run_times": ["structure search with the learned potential PET-MAD (83 atoms): 338 s on 16 vCPUs (Intel Xeon).", "r²SCAN relaxation in our DFT code (83 atoms): 118 s on 16 vCPUs (AMD EPYC).", "r²SCAN single point in our DFT code (83 atoms): 224 s on 16 vCPUs (AMD EPYC)."]}